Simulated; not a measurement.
{"formula": "La12Ir6Sn", "space_group": "Im-3", "property": "optical response and colour of a metal", "method": {"name": "r²SCAN", "program": "dft", "known_error": "In our tests on 21 metals, its reflectance near 633 nm missed the measured one by 4 percentage points in the median, but by 19 to 28 in copper, TiN and AuAl₂, and in an earlier test by 38 in VN."}, "notes": ["The spectrum is that of independent particles, without local fields or spin–orbit coupling. The free electrons' damping isn't calculated, but taken as 0.1 eV. The transitions between bands are smeared by 0.1 eV, and their lifetimes, which would smooth peaks and dips, are left out.", "A reflectance is a flat surface's at normal incidence, and the colour is that of its mirror reflection in daylight. They and ε are means over polarisations. The film is free-standing and has that mean ε, and the sunlight is AM1.5G. The sphere is far smaller than the wavelength, and a value for a range is a mean over photon energy.", "r²SCAN misplaces the f levels of La, so the transitions from or to them are unreliable.", "The lowest plasmon is taken as the first energy at which ε₁ rises through zero with an ε₂ under 2, or under 5 if that zero is sharp. The strongest peak of energy loss can lie far higher. Over 8 eV ε₁ often grazes zero, so the plasmon can be many eV wide, and another zero could have counted. Its energy hasn't been tested against measurement."], "structure": {"cell": {"a": 10.441}, "sites": [["La", "24g", 0, 0.1851, 0.3119], ["Ir", "12e", 0.1331, 0, 0.5], ["Sn", "2a", 0, 0, 0]], "relaxed_in": "r²SCAN", "starting_structure": "a guess, made by putting other elements into a known structure and scaling its cell"}, "values": {"unscreened_plasma_energy_of_free_electrons_eV": 1.55, "lowest_plasmon_eV": 11.3, "interband_onset_eV": null, "reflectance_percent": {"450 nm": 48, "550 nm": 51, "633 nm": 55, "650 nm": 56}, "permittivity_at_633_nm": {"ε1": -2.6, "ε2": 18}, "interband_ε2": {"0.5 eV": 58, "0.75 eV": 47, "1 eV": 42, "1.25 eV": 38, "1.5 eV": 29, "2 eV": 18, "3 eV": 12, "5 eV": 7.6}, "plasmonic_quality_−ε1/ε2_at_633_nm": 0.14, "colour_CIELAB": {"L*": 77, "a*": 1, "b*": 3, "C*": 4}, "sunlight_absorbed_by_an_opaque_piece_percent": 43, "daylight_through_a_10_nm_film_percent": 27, "absorption_of_a_small_sphere_in_water_um2_per_um3": {"400 to 700 nm": 17, "700 to 1350 nm": 4.5}, "mean_interband_ε2_from_800_to_2500_nm": 42}, "ground_state": {"method": "r²SCAN", "program": "dft", "energy_above_hull_meV_per_atom": 65, "magnetic_order": "none"}, "notes_on_the_results": {"notes": ["The mean ε₁ first rises through zero at 3.08 eV, but with an ε₂ of 12 that is too damped to count as a plasmon. The lowest zero that is sharp, or has little loss, is the plasmon at 11.30 eV.", "The mean ε₂ of the transitions between bands is already over 1 at 0.3 eV, the lowest energy that is looked at, so no onset is given. A clear window, in which it stays under 1 just above the plasmon, is looked for only where the plasmon lies under 5 eV.", "The absorption of a small sphere of it in water has no strong, clear peak between 0.5 and 5 eV, but rises to 70 μm² per μm³ by 5 eV. The sphere's plasmon needs ε₁ near −3.5 and a small ε₂."]}, "run_times": {"this_property": ["r²SCAN single point with independent-particle optics (19 atoms, 5×5×5 k-mesh, 452 bands, k·p interpolation between the k-points): 8.1 min on 4 vCPUs (Intel Xeon)."]}}